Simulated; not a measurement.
{"formula": "Ce3Pb5Sn2", "space_group": "Cmmm", "property": "plasma frequency and Fermi velocity", "method": {"name": "r²SCAN", "program": "The DFT code and BoltzTraP2 26.3.1", "known_error": "In our tests on 28 metals, its plasma frequencies missed the measured ones by 13% in the median and were mostly too high, most of all in the magnets Fe and FeSn, at 1.7 and 2.6 times the measured."}, "notes": ["BoltzTraP2 interpolated the bands from 6352 irreducible k-points. The sums over the Fermi surface are at 300 K, without spin–orbit coupling. The plasma frequency is Drude's, unscreened. All electrons are taken to have one mean free path λ, which isn't calculated. Correlations that make electrons heavier are left out.", "These are the figures of the magnetic order that is given, and can change much with that order.", "Where Ce's 4f states lie at the Fermi level, their correlation can make the real velocity and plasma frequency far lower.", "The remaining notes are on the crystal's structure and ground state.", "r²SCAN leaves the 4f electron of trivalent Ce at the Fermi level, which can make an insulator a metal. A partly filled 4f shell has several states in r²SCAN, and a calculation can end in one that is up to 0.1 eV per atom above the lowest.", "r²SCAN can give a metal moments that are too large, or that the real one lacks, and can choose the wrong order."], "caution": "The crystal's structure or ground state is in some doubt; see the notes after the results.", "structure": {"cell": {"a": 4.616, "b": 26.542, "c": 4.801}, "sites": [["Ce", "2a", 0, 0, 0], ["Ce", "4i", 0, 0.1881, 0], ["Pb", "2c", 0.5, 0, 0.5], ["Pb", "4i", 0, 0.4046, 0], ["Pb", "4j", 0, 0.0979, 0.5], ["Sn", "4j", 0, 0.2875, 0.5]], "relaxed_in": "r²SCAN", "starting_structure": "a calculated one from the Open Quantum Materials Database"}, "values": {"plasma_frequency_eV": 3.26, "rms_fermi_velocity_1e5_m_per_s": 4.58, "resistivity_times_mean_free_path_1e-16_ohm_m2": 23.3, "lowest_plasma_frequency_eV": 2.72, "highest_plasma_frequency_eV": 3.71, "resistivity_times_mean_free_path_along_best_axis_1e-16_ohm_m2": 19.0, "resistivity_times_mean_free_path_along_worst_axis_1e-16_ohm_m2": 30.8, "spin_polarisation_of_current_percent": -3}, "ground_state": {"method": "r²SCAN", "program": "dft", "energy_above_hull_meV_per_atom": 0, "magnetic_order": "ferrimagnetic", "kind_of_order_is_decided_in_this_method": false}, "notes_on_the_results": {"notes": ["The plasma frequency is 3.71 eV along a, 3.29 along c and 2.72 along b, with a root mean square of 3.26.", "The resistivity times λ is 19.0 × 10⁻¹⁶ Ω m² along a, 23.0 along c and 30.8 along b, with a harmonic mean of 23.3.", "The mean plasma frequency is 2.27 eV for the majority spin and 2.35 eV for the minority spin, which add in squares. In these sums the two spins have 0.28 and 0.29 states per eV and atom, with root-mean-square velocities of 4.56 and 4.60 × 10⁵ m/s. With one relaxation time, the current's spin polarisation is 3%, in favour of the minority spin.", "The remaining notes are on the crystal's structure and ground state.", "The magnetic order is undecided, since the lowest states are too close to rank with confidence."]}, "run_times": {"this_property": ["r²SCAN single point with band energies, 18 runs (10 atoms, 450 k-points, spin-polarised): from 2.8 min (bands at 767 k-points) to 8.7 min (bands at 1,059 k-points) on 16 vCPUs, summing to 96 min.", "BoltzTraP2, band interpolation and Boltzmann transport, 5 runs (10 atoms, 17 bands): from 4 s (60 irreducible k-points) to 34 s (2,300 irreducible k-points) on 4 vCPUs (AMD EPYC), summing to 62 s.", "BoltzTraP2, band interpolation and Boltzmann transport (10 atoms, 17 bands, 6,352 irreducible k-points): 2.4 min on 32 vCPUs (Intel Xeon).", "Together these used 27 vCPU-hours."]}}